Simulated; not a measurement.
{"formula": "Mg3FeO4", "space_group": "Fmmm", "property": "refractive index and optical absorption", "method": {"name": "r²SCAN+U by independent particles, moved to HSE06's gap, without excitons, local fields, phonons or spin–orbit coupling", "program": "dft", "known_error": "We have no test on magnets, and in our tests on 54 other crystals with direct gaps over 1.2 eV, it missed the refractive index measured below the gap by 3% on average."}, "notes": ["In a magnet one shift for all transitions is crude, and those within an ion's own shell, which colour many such crystals, are missing.", "The onsets share the error of HSE06's gap. In our tests on 44 magnetic insulators of 3d metals, HSE06 missed the measured gap, mostly an edge of absorption, by 0.7 eV on average, and was usually too wide.", "The remaining notes are on the crystal's structure and ground state.", "In our tests on oxides, the gap in r²SCAN with a U missed measured ones by 0.5 eV on average, and was about as often too wide as too narrow.", "r²SCAN+U can choose the wrong magnetic order, or give one to a crystal that really has none.", "With a U, an order of the d orbitals can distort a crystal far more than it really does."], "caution": "The crystal's structure or ground state is in some doubt; see the notes after the results.", "values": {"refractive_index_at_long_wavelengths": 1.83, "electronic_permittivity": 3.35, "refractive_index_at_589_nm": 1.86, "refractive_index_at_589_nm_by_polarisation": {"along a": 1.88, "along b": 1.86, "along c": 1.84}, "birefringence_at_long_wavelengths": 0.04, "birefringence_at_589_nm": 0.047, "abbe_number": 39, "onset_of_direct_absorption_at_1_per_μm_eV": 4.65, "onset_above_band_gap_eV": 1.32, "onset_of_direct_absorption_at_10_per_μm_eV": 5.66, "direct_absorption_at_589_nm_per_μm": 0, "efficiency_of_an_ideal_solar_cell_0.5_μm_thick_by_direct_absorption_percent": 0.1}, "structure": {"cell": {"a": 5.96, "b": 6.007, "c": 8.554}, "sites": [["Mg", "4a", 0, 0, 0], ["Mg", "8f", 0.25, 0.25, 0.25], ["Fe", "4b", 0, 0, 0.5], ["O", "8e", 0.25, 0.25, 0], ["O", "8i", 0, 0, 0.2418]], "relaxed_in": "r²SCAN+U (U = 2.5 eV on Fe)", "starting_structure": "a calculated one from the Alexandria database"}, "ground_state": {"method": "r²SCAN+U", "program": "dft", "energy_above_hull_meV_per_atom": 14, "magnetic_order": "antiferromagnetic"}, "notes_on_the_results": {"notes": ["Every transition is moved up by 0.41 eV, which makes the least direct gap 3.33 eV, as in HSE06. That is also its band gap.", "The transition across r²SCAN+U's least direct gap is forbidden or nearly so: its Kane energy 2|p|²/m is under 0.01 eV. The first transition at that point whose mean Kane energy is 1 eV or more lies 2.30 eV higher.", "Direct absorption that is under 1 per μm, but can still matter in a thick piece, begins at the least direct gap of 3.33 eV.", "Some polarisation reaches 1 per μm at 4.63 eV, and at 4.75 eV all of them do, a spread of 0.12 eV. By axis, it is first reached at 4.63 eV along a, 4.72 eV along b and 4.75 eV along c.", "Up to 10 eV, the mean ε₂, smoothed by 0.1 eV, has peaks of 0.37 at 4.8 eV, 2.7 at 5.9 eV, 2.7 at 7.0 eV and 2.6 at 8.4 eV.", "The remaining notes are on the crystal's structure and ground state.", "The crystal's structure is within 0.1 Å of space group I4/mmm.", "The crystal's relaxation began in space group I4/mmm with 8 atoms in the primitive cell, and didn't keep that symmetry.", "The lowest calculated mixture of competing phases rests on the fitted energy of Fe, with which that metal's compounds are usually off by 0.1 eV for each of its atoms, and seldom by over 0.3. Alloys and other metal-rich compounds of Fe are left out in r²SCAN+U, and one of them might lower the mixture."]}, "run_times": {"this_property": ["HSE06 single point with band energies, 2 runs (16 atoms, 48 k-points, bands at 3 k-points, spin-polarised): 21 to 52 s each on 16 vCPUs.", "PBEsol+U single point, 2 runs (16 atoms, 3×3×3 k-mesh, spin-polarised): 7 s each on 4 vCPUs (Intel Xeon).", "PBEsol+U search for the lowest filling of the orbitals (16 atoms, 3×3×3 k-mesh, spin-polarised, light settings): 28 s on 4 vCPUs (Intel Xeon).", "r²SCAN+U single point with independent-particle optics (16 atoms, 288 k-points, 144-point k-mesh for the optics, 119 bands, k·p interpolation between the k-points, spin-polarised): 24 s on 16 vCPUs (AMD EPYC).", "r²SCAN+U single point with independent-particle optics (16 atoms, 288 k-points, 1 k-point for the optics, 33 empty bands, spin-polarised): 16 s on 16 vCPUs (AMD EPYC).", "Together these used 33 vCPU-minutes."]}}